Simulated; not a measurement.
{"formula": "Sc2CoIr5B2", "space_group": "P4/mbm", "property": "Bader charges", "method": {"name": "r²SCAN, with Bader's analysis of the density", "program": "our DFT code", "known_error": "In our tests on over 100 crystals, our DFT code's and VASP's mean charges of an element differed by 0.01 e in the median, and by about 0.3 e at most, in perchlorates, where our DFT code's match a calculation with all the electrons."}, "notes": ["Sites are numbered by element in the order of the structure's list, and are given only where an element's atoms differ by 0.05 e or more.", "A range is over the atoms of one site, which the magnetic order or its distortion makes unlike.", "A Bader charge is not an oxidation state: in a salt it's usually smaller, and in an alloy it also counts how the atoms share the space.", "Our own script averages the atoms' charges, and gives any maximum of the density on a bond between two like atoms of a non-metal or metalloid to those atoms.", "Electrons between the atoms, as in an electride, count as an atom's unless the density has a maximum there.", "The values leave out spin–orbit coupling.", "The remaining notes are on the crystal's structure and ground state.", "r²SCAN puts the magnetic metals Cr, Fe and Co too low in energy beside many of their compounds, so one that has been made can seem unstable, most of all where that element is among its competing phases.", "r²SCAN can give a metal moments that are too large, or that the real one lacks, and can choose the wrong order."], "structure": {"cell": {"a": 9.39, "c": 2.994}, "sites": [["Sc", "4g", 0.1767, 0.6767, 0], ["Co", "2a", 0, 0, 0], ["Ir", "2c", 0, 0.5, 0.5], ["Ir", "8j", 0.0696, 0.2163, 0.5], ["B", "4g", 0.374, 0.874, 0]], "relaxed_in": "r²SCAN", "starting_structure": "a calculated one from the Materials Project"}, "values": {"mean_charges_e": {"Sc": 1.68, "Co": 0.49, "Ir": -0.81, "B": 0.09}, "charges_of_unlike_sites_e": {"Co": {"from": 0.46, "to": 0.52}, "Ir1": -0.7, "Ir2": -0.83}, "mean_basin_volumes_Å3": {"Sc": 9.3, "Co": 10.2, "Ir": 18.1, "B": 6.4}}, "ground_state": {"method": "r²SCAN", "program": "our DFT code", "energy_above_hull_meV_per_atom": 17, "magnetic_order": "ferrimagnetic"}, "notes_on_the_results": {"notes": ["The remaining notes are on the crystal's structure and ground state.", "Spin–orbit coupling takes the ground state's density of states at the Fermi level from 0.26 to 0.40 per eV per atom."]}, "run_times": {"this_property": ["Our DFT code, r²SCAN single point with Bader charges (40 atoms, 160 k-points, spin-polarised): 3.8 min on 16 vCPUs (AMD EPYC)."]}}